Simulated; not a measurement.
{"formula": "CuZnP", "space_group": "C2", "property": "Bader charges", "method": {"name": "r²SCAN, with Bader's analysis of the density", "program": "our DFT code", "known_error": "In our tests on over 100 crystals, our DFT code's and VASP's mean charges of an element differed by 0.01 e in the median, and by about 0.3 e at most, in perchlorates, where our DFT code's match a calculation with all the electrons."}, "notes": ["A Bader charge is not an oxidation state: in a salt it's usually smaller, and in an alloy it also counts how the atoms share the space.", "Our own script averages the atoms' charges, and gives any maximum of the density on a bond between two like atoms of a non-metal or metalloid to those atoms.", "Electrons between the atoms, as in an electride, count as an atom's unless the density has a maximum there."], "caution": "The crystal's structure or ground state is in some doubt; see the notes after the results.", "values": {"mean_charges_e": {"Cu": 0.28, "Zn": 0.68, "P": -0.96}, "mean_basin_volumes_Å3": {"Cu": 13.2, "Zn": 13.2, "P": 20.2}}, "structure": {"cell": {"a": 6.956, "b": 4.155, "c": 6.909, "beta": 110.96}, "sites": [["Cu", "4c", 0.1323, 0, 0.4102], ["Zn", "4c", 0.105, 0.3925, 0.8569], ["P", "4c", 0.2277, 0.8659, 0.7564]], "relaxed_in": "r²SCAN", "starting_structure": "a calculated one from the Alexandria database"}, "ground_state": {"method": "r²SCAN", "program": "our DFT code", "energy_above_hull_meV_per_atom": 70, "magnetic_order": "none"}, "notes_on_the_results": {"notes": ["The remaining notes are on the crystal's structure and ground state.", "Started from a learned potential's guess instead, DFT relaxes the crystal into another form, with space group R-3m and 14.89 Å³ per atom, which is 4 meV per atom lower.", "The ground state's bands, in r²SCAN, touch or overlap only slightly, and that functional can close a real gap."]}, "run_times": {"this_property": ["Our DFT code, r²SCAN single point with Bader charges (6 atoms, 1,008 k-points): 48 s on 4 vCPUs (Intel Xeon)."]}}